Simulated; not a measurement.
{"material": "Hf0.5Zr0.5O2 with Gd on 6.25% of the cation sites and compensating vacancies on 1.56% of the O sites, as a (001) film at -1% biaxial strain", "series": ["Hf0.5Zr0.5O2 with 2 X on cation sites and 1 anion vacancy, in a cell of 32 formula units, as a (001) film at -1% strain: the element X changes", "Hf0.5Zr0.5O2 with 2 Gd on cation sites and 1 anion vacancy, in a cell of 32 formula units, as a (001) film: the strain changes", "Fluorite oxides with 2 Gd on cation sites and 1 anion vacancy, in a cell of 32 formula units, as a (001) film at -1% strain: the host changes"], "method": "Plane-wave PAW DFT in our DFT code, with static nuclei, in a neutral periodic cell of 32 formula units, Hf15Zr15Gd2O63. Structures were searched with the learned potential PET-MAD, which also proposed the steps, and relaxed on r²SCAN+rVV10's forces at the k-point (¼, ¼, ¼). Values in r²SCAN, PBEsol and LDA are each relaxed again in that functional, on its own lattice, and HSE06's are single points on the r²SCAN+rVV10 structures. Energies, gaps and charges are taken on four k-points that include Γ, after a search for lower electronic states, which also tries spin in the main method, and in the others if the gap is narrow. A gap is between the last filled and the first empty level there, a defect's included. The smooth cutoff is centred at 570 eV, or 510 eV in HSE06. The film is a bulk cell with no surfaces, whose plane is held at this strain from the same composition's stress-free polar phase (positive is tensile). It can stretch and shear out of that plane. The polar phase's long axis is a, its polar and spacer layers alternate along b, and its polar axis is c. Space groups are those of the pure oxides. Each phase was tested for a plateau by relaxing its atoms further, towards 0.001 eV/Å, and then its cell if they moved, and any fall of over 0.5 meV per formula unit was kept. The cations are in one fixed quasi-random arrangement. The 4f shell of Gd is held in the core. Coordinations are Hoppe's effective ones, with their weighted bond lengths. PET-MAD tried each compensating vacancy or guest anion on each site in turn, separately in each stress-free phase. The search for the tetragonal phase leans against forms in which Hf and Zr lose their eighth bond, and of two searches for a sevenfold phase, one that keeps it whole is preferred to one that half collapses. Each rival phase is clamped to the same plane, in the lowest of the orientations that fit it best. The polar phase has the film's named orientation, and is listed again in its own lowest one, which is the fair match for its rivals. Lattices are in the first one's axes. The orientations that are tried follow the pure phase's shape and symmetry, so with dopants or vacancies an untried one can lie lower. The other methods keep the main one's orientations, which needn't be their lowest, as the functionals differ in how far they favour a denser one. A phase that wasn't found may last in an orientation that fits less well. Two cells' levels are lined up by the mean electrostatic potential at their O atoms. There is no vibrational, surface or interface energy.", "known_errors": ["The checks against measurements give mean differences, for r²SCAN+rVV10 unless another method is named. Our marks were set beforehand. A value's is in brackets, and changes between compositions or stresses have to be within 50% of their size, with 80% going the right way.", "The polar phase's lattice constants, against measured ones of HfO2 with Ce, Y or Zr and of ZrO2: 0.6% off on 16 values (mark 1%). This met our marks.", "The HSE06 gap, against a film of Hf0.5Zr0.5O2: 6% too high on 1 value (mark 10%). This met our marks.", "The tetragonal phase's energy over the monoclinic's at 0 K, against the heats of that change in hot HfO2 and ZrO2: 28% too high on 2 values (mark 30%); the change is 98% off. This missed our marks.", "Whether the dopants with which one lab found a high remanent polarisation (Y, La, Sr, Ba, Nd, Sm and Er) favour polar over monoclinic HfO2, at 6.25%, more than those with a low one (Al, Ga, In, Mg, Co and Ni): 42 of 42 pairs go the right way. This met our marks. The order within either group wasn't tested.", "Which way HfO2's phases move with more Y, Sr, Ba, Mg or Ce, against experiment: 5 of 6 go the right way. This met our marks. The wrong one is Mg's.", "Other dopants weren't checked, nor the effects of vacancies or strain.", "VASP's r²SCAN+rVV10 differs by 6% on 23 energies (of 36 meV per formula unit on average).", "In undoped crystals, on 33 energies (of 47 meV per formula unit on average), the differences from the RPA are 6% for r²SCAN+rVV10, 33% for r²SCAN, 13% for PBEsol, 35% for LDA and 50% for HSE06.", "A doped cell's stress-free phases are searched twice, the second time harder. So a lower form may remain.", "Another quasi-random arrangement of the dopants changed 84 energies between phases by 24% on average, and 28 meV per formula unit at most."], "doubts": ["Some of these results are doubtful; see the notes after them."], "energy_over_the_polar_phase_meV_per_formula_unit": {"monoclinic (P2₁/c)": {"r²SCAN+rVV10": -11.3, "r²SCAN": -27.9, "PBEsol": -29.2, "LDA": -15.6, "HSE06": -36.4, "methods_agree_on_the_sign": "yes"}, "antipolar orthorhombic (Pbca)": {"r²SCAN+rVV10": -17.4, "r²SCAN": -14.1, "PBEsol": -14.1, "LDA": -15.6, "HSE06": -12.3, "methods_agree_on_the_sign": "yes"}, "tetragonal (P4₂/nmc)": {"methods_agree_on_the_sign": "yes"}, "best-oriented polar": {"r²SCAN+rVV10": 0.0, "r²SCAN": 0.0, "PBEsol": 0.0, "LDA": 0.0, "HSE06": 0.0, "methods_agree_on_the_sign": "too close to tell"}}, "lowest_of_these": {"r²SCAN+rVV10": "antipolar", "r²SCAN": "monoclinic", "PBEsol": "monoclinic", "LDA": "monoclinic or antipolar (within 2 meV)", "HSE06": "monoclinic"}, "changes": {"from": "Hf0.5Zr0.5O2 with Gd on 6.25% of the cation sites and compensating vacancies on 1.56% of the O sites, as a (001) film at 0% biaxial strain", "the monoclinic (P2₁/c) phase's energy over that of the polar phase in the film's named orientation, in meV per formula unit": {"r²SCAN+rVV10": 4.8, "r²SCAN": 3.9, "PBEsol": 5.1, "LDA": 6.2, "HSE06": 4.4, "methods_agree_on_the_sign": "yes"}, "the antipolar orthorhombic (Pbca) phase's energy over that of the polar phase in the film's named orientation, in meV per formula unit": {"r²SCAN+rVV10": -6.7, "r²SCAN": -7.2, "PBEsol": -6.0, "LDA": -5.5, "HSE06": -7.1, "methods_agree_on_the_sign": "yes"}, "the tetragonal (P4₂/nmc) phase's energy over that of the polar phase in the film's named orientation, in meV per formula unit": {"PBEsol": -0.6, "HSE06": 0.5, "methods_agree_on_the_sign": "too close to tell"}, "the best-oriented polar phase's energy over that of the polar phase in the film's named orientation, in meV per formula unit": {"r²SCAN+rVV10": 0.0, "r²SCAN": 0.0, "PBEsol": 0.0, "LDA": 0.0, "HSE06": 0.0, "methods_agree_on_the_sign": "too close to tell"}, "the polar phase's gap, in eV": {"r²SCAN+rVV10": 0.02, "r²SCAN": 0.01, "PBEsol": 0.01, "LDA": 0.0, "HSE06": 0.02, "methods_agree_on_the_sign": "too close to tell"}, "the polar phase's last filled and first empty levels, in eV": {"HSE06": [0.02, 0.03]}}, "phases": {"polar orthorhombic (Pca2₁)": {"search": "PET-MAD relaxed 17 starts, of which 17 kept this phase, and r²SCAN+rVV10 refined 1.", "r²SCAN+rVV10": {"a_b_c_A": [5.216, 5.007, 5.129], "angles_deg": [89.6, 90.0, 90.0], "volume_per_cation_site_A3": 33.49, "by_element": {"Gd": {"coordination": 6.4, "bond_A": 2.286, "bader_charge_e": 2.19}, "Hf": {"coordination": 6.7, "bond_A": 2.124, "bader_charge_e": 2.73}, "Zr": {"coordination": 6.6, "bond_A": 2.134, "bader_charge_e": 2.68}, "O": {"coordination": 3.4, "bond_A": 2.133, "bader_charge_e": -1.36}}, "mean_anion_shifts_from_fluorite_A": {"tetragonal_along_a": 0.339, "polar_along_c": 0.28, "antipolar_along_c": 0.277}, "mean_stress_in_the_plane_GPa": -4.6, "rms_shift_from_the_pure_phase_A": 0.1}, "r²SCAN": {"a_b_c_A": [5.231, 5.02, 5.143], "angles_deg": [89.6, 90.0, 90.0]}, "PBEsol": {"a_b_c_A": [5.207, 5.002, 5.123], "angles_deg": [89.6, 90.0, 90.0]}, "LDA": {"a_b_c_A": [5.161, 4.965, 5.082], "angles_deg": [89.6, 90.0, 90.0]}, "gap_eV": {"r²SCAN+rVV10": 3.79, "r²SCAN": 3.85, "PBEsol": 3.38, "LDA": 3.34, "HSE06": 4.89}, "lowest_sites_found": [{"what": "anion vacancy", "bonded_sites": ["Gd", "Hf", "Zr"], "nearest_dopant_A": 2.0}]}, "monoclinic (P2₁/c)": {"search": "PET-MAD relaxed 20 starts, of which 20 kept this phase, and r²SCAN+rVV10 refined 4.", "r²SCAN+rVV10": {"a_b_c_A": [5.216, 5.007, 5.344], "angles_deg": [98.1, 90.1, 90.0], "volume_per_cation_site_A3": 34.55, "by_element": {"Gd": {"coordination": 6.8, "bond_A": 2.281, "bader_charge_e": 2.19}, "Hf": {"coordination": 6.5, "bond_A": 2.113, "bader_charge_e": 2.71}, "Zr": {"coordination": 6.6, "bond_A": 2.127, "bader_charge_e": 2.67}, "O": {"coordination": 3.4, "bond_A": 2.126, "bader_charge_e": -1.35}}, "mean_stress_in_the_plane_GPa": -5.5}, "r²SCAN": {"a_b_c_A": [5.231, 5.02, 5.373], "angles_deg": [98.2, 90.1, 90.0]}, "PBEsol": {"a_b_c_A": [5.207, 5.002, 5.35], "angles_deg": [98.4, 90.1, 90.0]}, "LDA": {"a_b_c_A": [5.161, 4.965, 5.301], "angles_deg": [98.4, 90.1, 90.0]}, "gap_eV": {"r²SCAN+rVV10": 4.23, "r²SCAN": 4.29, "PBEsol": 3.77, "LDA": 3.71, "HSE06": 5.36}, "last_filled_and_first_empty_levels'_shifts_from_the_polar_phase_eV": {"HSE06": [-0.07, 0.39]}, "lowest_sites_found": [{"what": "anion vacancy", "bonded_sites": ["Hf", "Hf", "Zr"]}]}, "antipolar orthorhombic (Pbca)": {"search": "PET-MAD relaxed 19 starts, of which 19 kept this phase, and r²SCAN+rVV10 refined 3.", "r²SCAN+rVV10": {"a_b_c_A": [5.216, 5.007, 5.121], "angles_deg": [90.2, 90.1, 90.0], "volume_per_cation_site_A3": 33.44, "by_element": {"Gd": {"coordination": 6.4, "bond_A": 2.286, "bader_charge_e": 2.19}, "Hf": {"coordination": 6.8, "bond_A": 2.128, "bader_charge_e": 2.73}, "Zr": {"coordination": 6.7, "bond_A": 2.14, "bader_charge_e": 2.68}, "O": {"coordination": 3.4, "bond_A": 2.137, "bader_charge_e": -1.36}}, "mean_stress_in_the_plane_GPa": -3.1}, "r²SCAN": {"a_b_c_A": [5.231, 5.02, 5.134], "angles_deg": [90.1, 90.1, 90.0]}, "PBEsol": {"a_b_c_A": [5.207, 5.002, 5.115], "angles_deg": [90.1, 90.1, 90.0]}, "LDA": {"a_b_c_A": [5.161, 4.965, 5.073], "angles_deg": [90.1, 90.1, 90.0]}, "gap_eV": {"r²SCAN+rVV10": 3.92, "r²SCAN": 4.0, "PBEsol": 3.51, "LDA": 3.46, "HSE06": 5.02}, "last_filled_and_first_empty_levels'_shifts_from_the_polar_phase_eV": {"HSE06": [-0.09, 0.04]}, "lowest_sites_found": [{"what": "anion vacancy", "bonded_sites": ["Gd", "Hf", "Zr"], "nearest_dopant_A": 2.0}]}, "tetragonal (P4₂/nmc)": {"search": "PET-MAD relaxed 18 starts, of which 18 kept this phase, and r²SCAN+rVV10 refined 4.", "r²SCAN+rVV10": {"a_b_c_A": [5.216, 5.007, 5.188], "angles_deg": [91.8, 89.9, 90.0], "volume_per_cation_site_A3": 33.86, "by_element": {"Gd": {"coordination": 7.7, "bond_A": 2.357, "bader_charge_e": 2.22}, "Hf": {"coordination": 6.3, "bond_A": 2.115, "bader_charge_e": 2.72}, "Zr": {"coordination": 6.8, "bond_A": 2.158, "bader_charge_e": 2.7}, "O": {"coordination": 3.3, "bond_A": 2.148, "bader_charge_e": -1.36}}, "mean_stress_in_the_plane_GPa": 0.1, "rms_shift_from_the_pure_phase_A": 0.25, "share_of_Hf_and_Zr_with_eight_bonds_of_those_that_vacancies_allow": 0.57}, "r²SCAN": {"a_b_c_A": [5.231, 5.02, 5.219], "angles_deg": [92.7, 89.5, 90.0]}, "PBEsol": {"a_b_c_A": [5.207, 5.002, 5.18], "angles_deg": [92.3, 89.4, 90.0]}, "LDA": {"a_b_c_A": [5.161, 4.965, 5.056], "angles_deg": [89.5, 90.1, 90.0]}, "gap_eV": {"r²SCAN+rVV10": 4.57, "r²SCAN": 4.61, "PBEsol": 4.06, "LDA": 4.1, "HSE06": 5.72}, "last_filled_and_first_empty_levels'_shifts_from_the_polar_phase_eV": {"HSE06": [-0.08, 0.75]}, "lowest_sites_found": [{"what": "anion vacancy", "bonded_sites": ["Hf", "Hf", "Hf", "Zr"], "nearest_dopant_A": 4.2}]}, "best-oriented polar": {"search": "PET-MAD relaxed 20 starts, of which 20 kept this phase, and r²SCAN+rVV10 refined 3.", "r²SCAN+rVV10": {"a_b_c_A": [5.216, 5.007, 5.129], "angles_deg": [89.6, 90.0, 90.0], "volume_per_cation_site_A3": 33.49, "by_element": {"Gd": {"coordination": 6.4, "bond_A": 2.286, "bader_charge_e": 2.19}, "Hf": {"coordination": 6.7, "bond_A": 2.124, "bader_charge_e": 2.73}, "Zr": {"coordination": 6.6, "bond_A": 2.134, "bader_charge_e": 2.68}, "O": {"coordination": 3.4, "bond_A": 2.133, "bader_charge_e": -1.36}}, "mean_stress_in_the_plane_GPa": -4.6}, "r²SCAN": {"a_b_c_A": [5.231, 5.02, 5.143], "angles_deg": [89.6, 90.0, 90.0]}, "PBEsol": {"a_b_c_A": [5.207, 5.002, 5.123], "angles_deg": [89.6, 90.0, 90.0]}, "LDA": {"a_b_c_A": [5.161, 4.965, 5.082], "angles_deg": [89.6, 90.0, 90.0]}, "gap_eV": {"r²SCAN+rVV10": 3.79, "r²SCAN": 3.85, "PBEsol": 3.38, "LDA": 3.34, "HSE06": 4.89}, "last_filled_and_first_empty_levels'_shifts_from_the_polar_phase_eV": {"HSE06": [0.0, 0.0]}}, "non-polar orthorhombic (Pbcn)": {"not_found": "It wasn't found without stress, so it wasn't tried as a film."}}, "r²SCAN+rVV10_structure_of_the_polar_phase": {"cell_A": [[10.432, 0.0, 0.0], [0.0, 10.015, 0.0], [0.0, 0.065, 10.258]], "fractional_positions": {"Gd": "0.0108 0.0041 0.0040; 0.2386 0.5073 0.2565", "Hf": "0.0158 0.0104 0.4989; 0.9804 0.2411 0.7501; 0.0152 0.5109 0.5035; 0.9852 0.7406 0.2505; 0.2647 0.2404 0.5038; 0.2659 0.7441 0.5013; 0.5016 0.2366 0.2593; 0.4853 0.2409 0.7517; 0.5141 0.5107 0.9960; 0.5134 0.5128 0.4963; 0.4838 0.7444 0.2479; 0.7335 0.0093 0.7517; 0.7647 0.2431 0.0002; 0.7675 0.2418 0.5028; 0.7667 0.7376 0.9958", "Zr": "0.9817 0.2448 0.2520; 0.0141 0.5101 0.0001; 0.9820 0.7396 0.7484; 0.2361 0.0138 0.2545; 0.2321 0.0064 0.7448; 0.2606 0.2328 0.9823; 0.2335 0.5089 0.7489; 0.2656 0.7410 0.9973; 0.5160 0.0080 0.0030; 0.5164 0.0069 0.5029; 0.4843 0.7409 0.7490; 0.7405 0.0075 0.2502; 0.7319 0.5125 0.2495; 0.7315 0.5080 0.7474; 0.7663 0.7428 0.4995", "O": "0.1424 0.1567 0.1299; 0.1186 0.1516 0.3774; 0.1288 0.1473 0.6228; 0.1215 0.1509 0.8661; 0.0616 0.4095 0.1795; 0.1769 0.4095 0.4509; 0.0612 0.4142 0.6898; 0.1892 0.4147 0.9442; 0.1261 0.6580 0.1225; 0.1169 0.6494 0.3789; 0.1328 0.6461 0.6243; 0.1173 0.6415 0.8725; 0.0701 0.9154 0.2050; 0.1884 0.9189 0.4404; 0.0637 0.9109 0.6783; 0.1906 0.9064 0.9202; 0.3847 0.1403 0.1277; 0.3728 0.1116 0.3765; 0.3839 0.1085 0.6247; 0.3696 0.0993 0.8727; 0.4154 0.3556 0.4047; 0.3142 0.3359 0.6835; 0.4297 0.3419 0.9277; 0.3869 0.6116 0.1212; 0.3736 0.6197 0.3804; 0.3806 0.6032 0.6244; 0.3682 0.6051 0.8731; 0.3228 0.8527 0.1723; 0.4328 0.8471 0.4256; 0.3185 0.8395 0.6766; 0.4390 0.8388 0.9296; 0.6365 0.1457 0.1286; 0.6226 0.1449 0.3811; 0.6339 0.1470 0.6293; 0.6142 0.1458 0.8789; 0.5477 0.4107 0.1754; 0.6727 0.4051 0.4252; 0.5621 0.4082 0.6733; 0.6789 0.4092 0.9283; 0.6316 0.6463 0.1243; 0.6166 0.6475 0.3738; 0.6293 0.6441 0.6220; 0.6183 0.6457 0.8736; 0.5679 0.9153 0.1843; 0.6846 0.9109 0.4307; 0.5660 0.9117 0.6818; 0.6842 0.9124 0.9329; 0.8779 0.1164 0.1328; 0.8682 0.1062 0.3799; 0.8821 0.1042 0.6255; 0.8589 0.1128 0.8711; 0.8083 0.3456 0.1792; 0.9278 0.3446 0.4319; 0.8144 0.3401 0.6785; 0.9345 0.3375 0.9324; 0.8800 0.6068 0.1241; 0.8669 0.6056 0.3734; 0.8799 0.6044 0.6239; 0.8642 0.5966 0.8733; 0.8226 0.8442 0.1714; 0.9338 0.8405 0.4310; 0.8127 0.8400 0.6798; 0.9284 0.8256 0.9217"}}, "notes_on_the_results": {"doubts": ["The cell that is listed as tetragonal is so only on average. It has distorted with the cell's own period, and only 57% of the Hf and Zr that could have eight bonds keep them. An undistorted tetragonal phase would lie higher."]}, "run_times": ["one phase's search with PET-MAD, and its r²SCAN+rVV10 relaxations in our DFT code, 3 runs (95 atoms): 1,037 to 1,419 s each on 4 vCPUs (AMD EPYC).", "one phase's search with PET-MAD, and its r²SCAN+rVV10 relaxations in our DFT code, 7 runs (95 atoms): 815 to 3,901 s each on 8 vCPUs (AMD EPYC).", "tighter r²SCAN+rVV10 relaxations of the phases in our DFT code, 6 runs (95 atoms): 49 to 156 s each on 8 vCPUs (AMD EPYC, Intel Xeon).", "one phase's r²SCAN+rVV10 relaxations in our DFT code as a clamped film, with starts and steps from PET-MAD, 5 runs (95 atoms): 177 to 2,027 s each on 8 vCPUs (AMD EPYC, Intel Xeon).", "r²SCAN+rVV10 single points in our DFT code, with a search for lower electronic states and Bader charges (95 atoms): 2,894 s on 8 vCPUs (Intel Xeon).", "the phases, bands and saddle relaxed again in r²SCAN, in our DFT code, with steps from PET-MAD (95 atoms): 1,610 s on 8 vCPUs (AMD EPYC).", "tighter r²SCAN relaxations of the phases in our DFT code (95 atoms): 619 s on 8 vCPUs (Intel Xeon).", "r²SCAN single points in our DFT code, with a search for lower electronic states (95 atoms): 1,444 s on 8 vCPUs (Intel Xeon).", "the phases, bands and saddle relaxed again in PBEsol, in our DFT code, with steps from PET-MAD (95 atoms): 3,463 s on 8 vCPUs (Intel Xeon).", "tighter PBEsol relaxations of the phases in our DFT code (95 atoms): 197 s on 8 vCPUs (AMD EPYC).", "PBEsol single points in our DFT code, with a search for lower electronic states (95 atoms): 439 s on 8 vCPUs (AMD EPYC).", "the phases, bands and saddle relaxed again in LDA, in our DFT code, with steps from PET-MAD (95 atoms): 2,553 s on 8 vCPUs (Intel Xeon).", "tighter LDA relaxations of the phases in our DFT code (95 atoms): 192 s on 8 vCPUs (AMD EPYC).", "LDA single points in our DFT code, with a search for lower electronic states (95 atoms): 431 s on 8 vCPUs (AMD EPYC).", "HSE06 single points in our DFT code, with a search for lower electronic states (95 atoms): 2,900 s on 16 vCPUs (Intel Xeon)."]}